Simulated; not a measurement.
{"formula": "SnS", "space_group": "Pnma", "property": "band gap under pressure", "method": {"name": "r²SCAN+rVV10, from cells of slightly less and more volume with the shape and atoms relaxed, at 0 K", "program": "dft", "known_error": "In our tests of r²SCAN on nine mostly stiff crystals without moments, the gap's dE/d ln V was on average 1.0 eV from the measured one and its dE/dP 7 meV per GPa, though a soft crystal's error per GPa can be many times that."}, "notes": ["Its molecules, chains or layers are only weakly bound to one another, so the modulus, and any slope per GPa, is rough.", "The slopes leave out spin–orbit coupling, which can change them.", "The remaining notes are on the crystal's structure and ground state.", "A crystal with this formula and space group has been made, but this one began from another, predicted structure, and needn't have the same arrangement of atoms."], "caution": "Some of these results are doubtful; see the notes after them.", "structure": {"cell": {"a": 8.415, "b": 3.935, "c": 5.91}, "sites": [["Sn", "4c", 0.119, 0.25, 0.1781], ["S", "4c", 0.1735, 0.25, 0.618]], "relaxed_in": "r²SCAN+rVV10", "starting_structure": "a calculated one from the Alexandria database"}, "values": {"gap_slope_with_pressure_meV_per_GPa": null, "gap_slope_with_log_volume_eV": null, "least_direct_gap_slope_with_log_volume_eV": 2.61, "hydrostatic_bulk_modulus_GPa": 29.2}, "measured": ["Measured: bulk modulus 38.68 GPa (polycrystal, 97% dense, ultrasonic speeds).", "Measured: bulk modulus 36.6 GPa (synchrotron powder XRD under pressure)."], "ground_state": {"method": "r²SCAN+rVV10", "program": "dft", "energy_above_hull_meV_per_atom": 11, "band_gap_eV": 0.45, "band_gap_with_spin_orbit_eV": 0.44, "magnetic_order": "none"}, "notes_on_the_results": {"notes": ["With 2% less and more volume (steps of 0.02 in ln V), and the shape and atoms relaxed, the pressure changes by +0.63 and −0.54 GPa, which is a bulk modulus of 29.2 GPa. Each 1% of volume changes a by 0.78%, b by 0.01% and c by 0.21%.", "The r²SCAN+rVV10 gap changes by −75 meV when squeezed and by +84 meV when stretched. Those make no single slope. The squeezed side alone gives a dE/d ln V of 3.75 eV and the stretched side 4.21, and neither counts as a result.", "The least direct gap changes by −50 meV when squeezed and by +55 meV when stretched, so its dE/d ln V is 2.61 eV and its dE/dP is −89.5 meV per GPa.", "The remaining notes are on the crystal's structure and ground state.", "The crystal lies 11 meV per atom above another structure of this formula, a measured one (COD 8104281) in space group Pnma too but with its atoms arranged differently.", "In r²SCAN+rVV10, a gap as narrow as this crystal's is often half the real one, or less."]}, "run_times": {"this_property": ["r²SCAN+rVV10 relaxation in a fixed cell, 6 runs (8 atoms, 210 k-points): from 5 s (1 step) to 12 s (5 steps) on 16 vCPUs (AMD EPYC), summing to 52 s.", "r²SCAN+rVV10 single point with band energies, 3 runs (8 atoms, 120 k-points, bands at 46 k-points): 11 to 12 s each on 4 vCPUs (AMD EPYC), summing to 35 s.", "Together these used 16 vCPU-minutes."]}}